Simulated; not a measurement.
{"formula": "CsAgCu2Se2", "space_group": "C2/m", "property": "spin–orbit splittings at the band edges", "method": {"name": "r²SCAN with spin–orbit coupling", "program": "dft", "known_error": "In our tests on 11 semiconductors with no atom heavier than tellurium, r²SCAN's split-off energies were typically 5% under the measured ones (in Carrier and Wei, arXiv:cond-mat/0403409), while its gaps are usually too narrow, and its spin splittings have had only one test against measurement (Sakano et al., arXiv:1205.3005)."}, "notes": ["The bands, and so the gap, were made self-consistent with spin–orbit coupling, with no atom moved.", "The crystal has an inversion, which with time reversal keeps every level twofold, so no band's spins are split.", "Coordinates of k are in the reciprocal axes of the conventional cell.", "The remaining notes are on the crystal's structure and ground state.", "r²SCAN+rVV10 puts Cu's and Ag's filled d levels too high, so such a compound's gap is typically 0.6 to 1.1 eV too narrow, and can close."], "values": {"r²SCAN_gap_without_the_coupling_eV": 1.76, "r²SCAN_gap_with_the_coupling_eV": 1.73, "valence_top_at": "zone-boundary point k = (0, 0, 0.5)", "conduction_bottom_at": "near k = (0, 0, 0.08)", "valence_spin_splitting_meV": 0, "valence_spin_splitting_coefficient_α_eV_Å": 0, "conduction_spin_splitting_meV": 0, "conduction_spin_splitting_coefficient_α_eV_Å": 0}, "structure": {"cell": {"a": 9.828, "b": 5.279, "c": 6.864, "beta": 91.53}, "sites": [["Cs", "2a", 0, 0, 0], ["Ag", "2d", 0, 0.5, 0.5], ["Cu", "4f", 0.25, 0.25, 0.5], ["Se", "4i", 0.318, 0, 0.7543]], "relaxed_in": "r²SCAN+rVV10", "starting_structure": "a calculated one from the Open Quantum Materials Database"}, "ground_state": {"method": "r²SCAN+rVV10", "program": "dft", "energy_above_hull_meV_per_atom": 74, "magnetic_order": "none"}, "notes_on_the_results": {"notes": ["Without the coupling, neither edge is a threefold level that lies clear of the other bands, so no split-off energy is given."]}, "run_times": {"this_property": ["r²SCAN single point, 2 runs (6 atoms): 13 s (60 k-points) and 23 s (240 k-points) on 4 vCPUs (Intel Xeon).", "r²SCAN single point with band energies, 2 runs (6 atoms, 60 k-points): 9 s (bands at 113 k-points) and 14 s (bands at 23 k-points) on 4 vCPUs.", "r²SCAN+SOC single point with band energies (6 atoms, 60 k-points, with a search for the band edges over many further k-points): 6 s on 16 vCPUs (AMD EPYC).", "Together these used 5.5 vCPU-minutes."]}}